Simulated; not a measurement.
{"formula": "Ba2CaMoO6", "space_group": "C2/m", "property": "band gap under pressure", "method": {"name": "r²SCAN, from cells of slightly less and more volume with the shape and atoms relaxed, at 0 K", "program": "dft", "known_error": "In our tests of r²SCAN on nine mostly stiff crystals without moments, the gap's dE/d ln V was on average 1.0 eV from the measured one and its dE/dP 7 meV per GPa, though a soft crystal's error per GPa can be many times that."}, "notes": ["The remaining notes are on the crystal's structure and ground state.", "The gap in r²SCAN is typically 20 to 30% too narrow, by our tests."], "caution": "Some of these results are doubtful; see the notes after them.", "structure": {"cell": {"a": 10.265, "b": 5.922, "c": 5.954, "beta": 125.34}, "sites": [["Ba", "4i", 0.2498, 0, 0.7487], ["Ca", "2a", 0, 0, 0], ["Mo", "2d", 0, 0.5, 0.5], ["O", "4i", 0.2721, 0, 0.2339], ["O", "8j", 0.0198, 0.2709, 0.2926]], "relaxed_in": "r²SCAN", "starting_structure": "a calculated one from the Alexandria database"}, "values": {"gap_slope_with_pressure_meV_per_GPa": 12.3, "gap_slope_with_log_volume_eV": -1.51, "least_direct_gap_slope_with_log_volume_eV": -1.61, "hydrostatic_bulk_modulus_GPa": 122}, "ground_state": {"method": "r²SCAN", "program": "dft", "energy_above_hull_meV_per_atom": 0, "band_gap_eV": 2.58, "magnetic_order": "none"}, "notes_on_the_results": {"notes": ["With 2% less and more volume (steps of 0.02 in ln V), and the shape and atoms relaxed, the pressure changes by +2.57 and −2.33 GPa, which is a bulk modulus of 122 GPa. Each 1% of volume changes a by 0.33%, b by 0.34% and c by 0.31%, and the angles too.", "The r²SCAN gap changes by +31 meV when squeezed and by −30 meV when stretched, so dE/d ln V is −1.51 eV and dE/dP is 12.3 meV per GPa.", "The least direct gap changes by +33 meV when squeezed and by −32 meV when stretched, so its dE/d ln V is −1.61 eV and its dE/dP is 13.1 meV per GPa.", "Its elastic constants didn't settle whether the structure is mechanically stable, and these results are for it with its symmetry kept."]}, "run_times": {"this_property": ["r²SCAN relaxation in a fixed cell, 7 runs (10 atoms, 280 k-points): from 15 s (2 steps) to 47 s (4 steps) on 16 vCPUs (Intel Xeon), summing to 2.8 min.", "r²SCAN single point with band energies, 3 runs (10 atoms, 4×4×4 k-mesh, bands at 74 k-points): 19 to 22 s each on 4 vCPUs (Intel Xeon), summing to 63 s.", "Together these used 48 vCPU-minutes."]}}